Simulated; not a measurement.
{"formula": "Ag5AlF8", "space_group": "I-4", "property": "band gap under pressure", "method": {"name": "r²SCAN, from cells of slightly less and more volume with the shape and atoms relaxed, at 0 K", "program": "dft", "known_error": "In our tests of r²SCAN on nine mostly stiff crystals without moments, the gap's dE/d ln V was on average 1.0 eV from the measured one and its dE/dP 7 meV per GPa, though a soft crystal's error per GPa can be many times that."}, "notes": ["The remaining notes are on the crystal's structure and ground state.", "r²SCAN puts Cu's and Ag's filled d levels too high, so such a compound's gap is typically 1 to 2 eV too narrow, and can close."], "caution": "Some of these results are doubtful; see the notes after them.", "values": {"gap_slope_with_pressure_meV_per_GPa": -47.1, "gap_slope_with_log_volume_eV": 0.93, "least_direct_gap_slope_with_log_volume_eV": 0.82, "hydrostatic_bulk_modulus_GPa": 19.7}, "structure": {"cell": {"a": 9.097, "c": 5.408}, "sites": [["Ag", "2a", 0, 0, 0], ["Ag", "8g", 0.1664, 0.2461, 0.7502], ["Al", "2c", 0, 0.5, 0.25], ["F", "8g", 0.0309, 0.6491, 0.4342], ["F", "8g", 0.0638, 0.7582, 0.9661]], "relaxed_in": "r²SCAN", "starting_structure": "a calculated one from the Alexandria database"}, "ground_state": {"method": "r²SCAN", "program": "dft", "energy_above_hull_meV_per_atom": 146, "band_gap_eV": 0.86, "magnetic_order": "none"}, "notes_on_the_results": {"notes": ["With 2% less and more volume (steps of 0.02 in ln V), and the shape and atoms relaxed, the pressure changes by +0.42 and −0.37 GPa, which is a bulk modulus of 19.7 GPa. Each 1% of volume changes a by 0.35% and c by 0.29%.", "The r²SCAN gap changes by −17 meV when squeezed and by +20 meV when stretched, so dE/d ln V is 0.93 eV and dE/dP is −47.1 meV per GPa.", "The least direct gap changes by −17 meV when squeezed and by +16 meV when stretched, so its dE/d ln V is 0.82 eV and its dE/dP is −41.4 meV per GPa.", "Its elastic constants didn't settle whether the structure is mechanically stable, and these results are for it with its symmetry kept.", "A slope of under 1 eV in the volume is within the method's error, so even its sign is unsure.", "The remaining notes are on the crystal's structure and ground state.", "The crystal's relaxation moved far from the starting structure."]}, "run_times": {"this_property": ["r²SCAN relaxation in a fixed cell, 7 runs (14 atoms, 160 k-points): from 11 s (1 step) to 33 s (5 steps) on 16 vCPUs (Intel Xeon), summing to 2.3 min.", "r²SCAN single point with band energies, 3 runs (14 atoms, 96 k-points, bands at 28 k-points): 21 s each on 4 vCPUs (Intel Xeon), summing to 63 s.", "Together these used 42 vCPU-minutes."]}}